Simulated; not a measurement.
{"formula": "BaPtAu3", "space_group": "P6_3/mmc", "property": "electric field gradients and quadrupole couplings", "method": {"name": "r²SCAN", "program": "dft", "known_error": "These runs use's own PAW data, which differ from the ground state's."}, "notes": ["The gradients are for atoms at rest. Vzz is the tensor's principal value of largest size. A coupling is the size of eQVzz/h, for the isotope's tabulated quadrupole moment Q (Stone, IAEA, INDC(NDS)-0833, 2021).", "Spin–orbit coupling is left out, which can move the gradients at and beside Pt and Au. In our tests it moved some heavy elements' by next to nothing, and Bi's in Bi₂Se₃ by over half.", "We haven't compared a gradient at Pt with measurement, so the known error doesn't cover it."], "caution": "Some of these results are doubtful; see the notes after them.", "values": {"sites": {"Ba": {"Vzz_1e21_V_per_m2": -6.85, "asymmetry": 0.0, "isotope": "137Ba", "quadrupole_coupling_size_MHz": 39.1, "highest_NQR_line_MHz": 19.5}, "Pt": {"Vzz_1e21_V_per_m2": -9.82, "asymmetry": 0.0}, "Au": {"Vzz_1e21_V_per_m2": -37.4, "asymmetry": 0.37, "Vzz_axis": "at right angles to c", "isotope": "197Au", "quadrupole_coupling_size_MHz": 495, "highest_NQR_line_MHz": 253}}}, "structure": {"cell": {"a": 6.725, "c": 5.926}, "sites": [["Ba", "2c", "1/3", "2/3", 0.25], ["Pt", "2a", 0, 0, 0], ["Au", "6h", 0.8038, 0.6076, 0.25]], "relaxed_in": "r²SCAN", "starting_structure": "a calculated one from the Alexandria database"}, "ground_state": {"method": "r²SCAN", "program": "dft", "energy_above_hull_meV_per_atom": 60, "magnetic_order": "none"}, "notes_on_the_results": {"notes": ["By Löwdin's projections in the DFT code, Au's d orbitals hold 9.71 electrons, and dxy + dx²−y² − (dxz + dyz)/2 − dz² is +0.07, with z along the axis of Vzz. These counts move charge from anions to cations, so they compare only between sites with like neighbours, and to about 0.03 electron. A positive imbalance makes Vzz more positive, but uneven p orbitals, which aren't counted, often outweigh it.", "The gradient at Pt is what is left of large parts that cancel.", "The gradient at Au is less sure than the known error says. Those of linear gold(I) were 11 to 38% too small, and those of square-planar gold(III) up to 1.9 mm/s off, most of all where the measured one is near zero.", "At Ba and Pt, a coarser mesh of k-points may change the gradient by up to a quarter, or by 0.04 × 10²¹ V/m² where it is small."]}, "run_times": {"this_property": ["r²SCAN single point with electric field gradients (10 atoms, 2,016 k-points): 2.2 min on 4 vCPUs (Intel Xeon).", "r²SCAN single point with electric field gradients on a coarser k-mesh as a check (10 atoms, 1,100 k-points): 34 s on 4 vCPUs (Intel Xeon).", "r²SCAN single point (10 atoms, 576 k-points): 58 s on 4 vCPUs (Intel Xeon).", "Together these used 15 vCPU-minutes."]}}